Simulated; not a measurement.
{"material": "amorphous SiO₂/largely crystalline HfO₂ with an oxide layer of 75% Ho and 25% Nb", "family": "dipole layers between amorphous silica and largely crystalline hafnia", "design": {"dopant": "Nb", "codopant": "Ho", "share": 75}, "added_cations_1e14_per_cm2": {"Ho": 5.44, "Nb": 1.81}, "method": "Learned potentials made this structure. NEP89 quenched the two films, and PET-MAD relaxed them, and then, with every mass set to 25 u, melted the middle of the stack at 5000 K, held it at 3200 K for 4.5 ps, cooled it to 1400 K in 9 ps and then to 100 K, and relaxed it. r²SCAN in our DFT code at 500 eV (PAW, Γ point, dipole correction) then relaxed it for up to 12 steps, towards 0.12 eV/Å. Atoms tagged 0 stayed where the potentials put them, and those tagged 2 moved as one body. The undoped stacks' and crystalline oxides' values were calculated beforehand in our DFT code, with the same PAW files. A threshold shift is the vacuum step of a blank, which is the same stack with a layer of HfO₂, less this stack's. The learned potential is poor for open 4f shells, so it melted Y in place of Ho, and only the DFT relaxation tells the two apart. There Ho is trivalent, with its 4f electrons held in the core, so their levels are left out of the gap.", "check_against_measurements": "This method missed its check: for six elements, differences between mean shifts were 0.32 V off, where 0.25 was allowed and predicting no change gives 0.44. That supports a large change's direction, and not its size. The other quantities are unchecked. No measured shift was compared for Ho. No measured shift was compared for Nb.", "limits": "There is no silicon channel, gate metal or fixed charge, and the layer was put at the interface by hand. The potentials have no explicit long-range electrostatics. PET-MAD's energies favour large dipoles more than r²SCAN's do, so it probably exaggerates differences between layers. The slab's free faces can set its gap. The melt's height is fixed by an assumed volume for each oxide, which the added thickness mostly repeats.", "note": "This is one small glass. Its step scatters from glass to glass by 0.6 to 1.2 V, depending on the layer, so only the mean of many is a prediction. A state's shares are as our DFT code divides it among the atoms, and another division would give other shares.", "caution": "Some of these results are doubtful; see the notes after them.", "zero_of_the_shifts": "The blank only adds HfO₂ to HfO₂, which should shift nothing, yet its vacuum step lies 0.26 ± 0.05 V from that of the stack with no layer, for an unknown cause. So the zero of these shifts is unsure by about that much, and those from the blank were mostly more negative than the measured ones.", "threshold_shift_of_all_cells_V": {"mean": -0.393, "standard_error": 0.077, "cells": 127, "mean_from_the_stack_with_no_layer": -0.137}, "r2SCAN": {"vacuum_step_hafnia_less_silica_eV": -1.025, "slab_gap_eV": 3.92, "highest_filled_state_shares": {"O": 0.95, "Si": 0.0, "Hf": 0.03, "Ho": 0.02, "Nb": 0.0}, "lowest_empty_state_shares": {"O": 0.4, "Si": 0.01, "Hf": 0.04, "Ho": 0.03, "Nb": 0.52}, "threshold_shift_V": -0.265, "largest_force_left_eV_per_angstrom": 0.071, "dopants": {"Ho": {"effective_coordination_number": 5.03, "oxygen_bond_angstrom": 2.228, "share_of_its_oxygens_on_Si": 0.26, "share_of_its_oxygens_on_Hf": 0.57}, "Nb": {"effective_coordination_number": 3.82, "oxygen_bond_angstrom": 1.86, "share_of_its_oxygens_on_Si": 0.12, "share_of_its_oxygens_on_Hf": 0.38}}, "Si_O_Si_bridges": 45, "oxygens_on_one_Si": 6, "O_O_bonds": 0}, "structure_from_the_learned_potentials": {"cell_angstrom": [10.5, 10.5, 30.0], "elements": "O Si O Si O O O Si Si Si Si O O O O O O O Si O O O O O O O O Si Si O O O Si Si Si Si O O O O O Si O Si Si O O Si O O O Si Si Si O O Si O O O O O O O O O O Si Si O O Si O O O Hf Hf O O O O Hf Hf O O Hf O O O Hf Hf O Hf O O O O O O Hf Hf Hf O Hf Hf O O O O O O O O O Hf Hf Hf O O O O Hf Hf O O O Hf O O Hf O Hf Hf O Hf O O O O Hf O O O O O O O O Ho Ho Ho O Nb O Ho O O O Ho O Ho Nb O O O O", "tags": "0001110010001000011100110010001011000011000011100001111111001111101111101221112211222212211111211122221112111111111222212222221111212121221222221111111111111111111111", "positions_angstrom": [[5.39, 8.342, 6.062], [2.246, 3.444, 6.146], [2.34, 6.485, 8.13], [3.548, 9.008, 11.094], [9.191, 5.274, 10.935], [5.24, 8.038, 14.689], [1.194, 2.421, 5.429], [0.856, 8.887, 6.645], [7.877, 4.6, 10.286], [4.861, 2.137, 6.761], [2.404, 6.354, 6.501], [0.125, 1.775, 7.754], [9.48, 9.545, 10.754], [1.341, 10.381, 6.207], [5.27, 7.155, 8.378], [6.27, 3.005, 6.773], [5.158, 4.375, 8.621], [3.332, 3.716, 10.381], [1.797, 1.042, 11.354], [8.073, 6.18, 13.48], [3.773, 2.955, 5.854], [7.704, 4.504, 8.656], [8.797, 10.495, 13.206], [3.253, 4.434, 13.146], [3.962, 6.274, 6.132], [1.108, 8.76, 8.242], [2.45, 8.028, 10.409], [6.443, 4.4, 7.626], [5.823, 9.786, 6.676], [7.312, 9.922, 6.087], [7.322, 0.452, 10.408], [1.628, 7.661, 5.906], [6.778, 6.298, 12.506], [6.951, 1.9, 11.014], [0.986, 2.712, 8.734], [5.941, 8.342, 9.234], [6.418, 5.698, 6.633], [5.719, 9.681, 8.305], [3.058, 0.044, 11.079], [10.314, 8.303, 12.995], [4.353, 1.982, 8.312], [0.433, 1.247, 6.25], [5.031, 0.62, 6.202], [8.786, 10.09, 6.64], [9.942, 9.684, 12.323], [4.965, 8.735, 10.424], [3.986, 8.63, 12.641], [1.553, 7.498, 9.144], [9.752, 8.802, 6.377], [9.444, 0.815, 5.788], [1.853, 4.984, 5.811], [2.588, 3.851, 11.836], [0.188, 5.15, 10.398], [5.535, 8.768, 13.3], [0.692, 0.234, 12.183], [2.16, 2.326, 12.308], [7.443, 0.737, 13.637], [5.51, 2.417, 10.541], [0.121, 3.906, 9.381], [8.699, 10.322, 8.255], [7.502, 8.359, 9.604], [6.75, 5.499, 11.061], [5.562, 5.752, 13.421], [0.382, 6.61, 9.751], [1.426, 1.695, 9.919], [2.088, 3.343, 7.745], [1.278, 4.814, 11.538], [8.277, 9.814, 9.735], [4.541, 3.128, 9.468], [8.023, 3.031, 10.644], [6.978, 1.891, 12.623], [5.295, 6.881, 6.776], [5.523, 8.766, 18.659], [7.735, 0.477, 24.567], [7.407, 9.227, 22.754], [4.68, 5.702, 20.471], [9.987, 9.254, 20.469], [0.822, 7.519, 20.955], [10.176, 0.482, 24.516], [4.878, 9.233, 22.558], [2.863, 8.03, 17.439], [1.978, 3.927, 19.279], [1.044, 3.977, 23.043], [2.484, 3.976, 24.569], [4.925, 7.481, 24.516], [8.881, 5.727, 24.143], [0.696, 3.98, 20.931], [7.735, 3.977, 24.571], [2.158, 2.227, 22.755], [9.86, 2.104, 20.464], [7.272, 4.002, 18.88], [2.423, 3.919, 17.297], [4.419, 4.576, 17.282], [3.503, 3.996, 20.694], [2.485, 0.476, 24.569], [8.872, 7.609, 20.312], [7.604, 1.593, 15.065], [0.856, 0.471, 20.875], [7.407, 2.228, 22.756], [3.629, 5.726, 24.144], [3.63, 9.225, 24.143], [6.294, 3.978, 23.044], [0.603, 2.284, 18.909], [9.824, 5.683, 20.343], [4.764, 9.13, 20.454], [2.157, 9.227, 22.754], [0.833, 5.757, 19.052], [5.603, 0.494, 20.83], [6.092, 3.957, 20.829], [0.038, 2.577, 15.512], [10.379, 8.007, 16.113], [3.341, 5.665, 18.853], [8.477, 2.69, 17.727], [4.44, 6.091, 16.069], [4.757, 2.326, 20.415], [1.044, 0.477, 23.043], [8.881, 2.227, 24.144], [10.176, 3.982, 24.513], [10.13, 2.234, 22.559], [2.355, 8.441, 14.826], [7.736, 7.477, 24.568], [1.045, 7.477, 23.041], [8.88, 9.227, 24.143], [2.485, 7.475, 24.567], [10.129, 9.236, 22.557], [10.128, 5.736, 22.558], [4.938, 8.436, 16.727], [3.54, 7.39, 20.704], [8.868, 0.394, 20.148], [2.095, 7.449, 19.327], [2.157, 5.726, 22.754], [1.756, 0.507, 18.894], [6.294, 7.477, 23.043], [3.114, 1.926, 19.321], [6.294, 0.476, 23.042], [5.84, 5.551, 18.765], [7.407, 5.726, 22.757], [10.176, 7.482, 24.514], [6.065, 7.418, 20.894], [3.63, 2.226, 24.145], [4.88, 2.233, 22.56], [4.925, 3.981, 24.516], [4.926, 0.478, 24.515], [4.878, 5.736, 22.559], [4.216, 3.113, 15.783], [6.548, 7.931, 12.344], [8.507, 5.594, 18.732], [5.555, 2.716, 18.56], [2.088, 3.524, 15.139], [5.685, 1.774, 16.482], [3.46, 6.511, 14.079], [0.649, 9.067, 18.811], [1.491, 8.865, 16.343], [1.488, 5.572, 14.721], [7.242, 7.38, 18.871], [4.948, 10.316, 16.408], [1.63, 0.187, 16.879], [6.815, 7.574, 16.737], [6.743, 5.893, 15.367], [8.708, 3.749, 20.365], [10.132, 6.661, 14.387], [8.854, 3.029, 15.94], [6.522, 4.128, 16.686], [3.04, 9.632, 19.64], [8.894, 4.811, 15.52], [6.165, 10.223, 13.622]]}, "structure_after_r2SCAN": {"cell_angstrom": [10.5, 10.5, 30.0], "elements": "O Si O Si O O O Si Si Si Si O O O O O O O Si O O O O O O O O Si Si O O O Si Si Si Si O O O O O Si O Si Si O O Si O O O Si Si Si O O Si O O O O O O O O O O Si Si O O Si O O O Hf Hf O O O O Hf Hf O O Hf O O O Hf Hf O Hf O O O O O O Hf Hf Hf O Hf Hf O O O O O O O O O Hf Hf Hf O O O O Hf Hf O O O Hf O O Hf O Hf Hf O Hf O O O O Hf O O O O O O O O Ho Ho Ho O Nb O Ho O O O Ho O Ho Nb O O O O", "tags": "0001110010001000011100110010001011000011000011100001111111001111101111101221112211222212211111211122221112111111111222212222221111212121221222221111111111111111111111", "positions_angstrom": [[5.39, 8.342, 6.062], [2.246, 3.444, 6.146], [2.34, 6.485, 8.13], [3.553, 8.98, 11.1], [9.2, 5.23, 10.941], [4.941, 7.734, 14.712], [1.194, 2.421, 5.429], [0.856, 8.887, 6.645], [7.891, 4.524, 10.302], [4.861, 2.137, 6.761], [2.404, 6.354, 6.501], [0.125, 1.775, 7.754], [9.532, 9.41, 10.651], [1.341, 10.381, 6.207], [5.27, 7.155, 8.378], [6.27, 3.005, 6.773], [5.158, 4.375, 8.621], [3.297, 3.596, 10.358], [1.73, 0.931, 11.316], [8.099, 5.925, 13.541], [3.773, 2.955, 5.854], [7.704, 4.504, 8.656], [8.731, 10.171, 13.083], [3.345, 4.161, 13.084], [3.962, 6.274, 6.132], [1.108, 8.76, 8.242], [2.468, 8.014, 10.382], [6.443, 4.4, 7.626], [5.823, 9.786, 6.676], [7.312, 9.922, 6.087], [7.349, 0.387, 10.379], [1.628, 7.661, 5.906], [6.768, 6.061, 12.617], [6.972, 1.817, 11.015], [0.986, 2.712, 8.734], [5.941, 8.342, 9.234], [6.418, 5.698, 6.633], [5.719, 9.681, 8.305], [3.051, 0.017, 11.045], [10.307, 8.038, 12.851], [4.353, 1.982, 8.312], [0.433, 1.247, 6.25], [5.031, 0.62, 6.202], [8.786, 10.09, 6.64], [9.952, 9.445, 12.234], [4.993, 8.72, 10.456], [3.89, 8.588, 12.646], [1.553, 7.498, 9.144], [9.752, 8.802, 6.377], [9.444, 0.815, 5.788], [1.853, 4.984, 5.811], [2.55, 3.708, 11.814], [0.201, 5.138, 10.409], [5.373, 8.51, 13.384], [0.671, 0.05, 12.14], [2.011, 2.218, 12.293], [7.397, 0.402, 13.571], [5.561, 2.406, 10.526], [0.121, 3.906, 9.381], [8.699, 10.322, 8.255], [7.501, 8.315, 9.576], [6.748, 5.344, 11.125], [5.613, 5.415, 13.536], [0.396, 6.596, 9.765], [1.373, 1.643, 9.902], [2.088, 3.343, 7.745], [1.3, 4.77, 11.546], [8.297, 9.754, 9.707], [4.564, 3.106, 9.471], [8.06, 2.954, 10.685], [6.946, 1.62, 12.614], [5.295, 6.881, 6.776], [5.434, 7.97, 18.705], [7.612, -0.349, 24.536], [7.283, 8.401, 22.723], [4.58, 4.914, 20.448], [9.896, 8.456, 20.424], [0.715, 6.698, 20.903], [10.052, -0.344, 24.485], [4.755, 8.408, 22.526], [2.764, 7.301, 17.357], [1.897, 3.129, 19.211], [0.921, 3.151, 23.012], [2.361, 3.15, 24.538], [4.802, 6.656, 24.485], [8.757, 4.901, 24.112], [0.614, 3.176, 20.888], [7.611, 3.151, 24.54], [2.034, 1.401, 22.724], [9.771, 1.316, 20.428], [7.195, 3.237, 18.868], [2.362, 3.232, 17.234], [4.372, 3.933, 17.22], [3.42, 3.192, 20.606], [2.362, -0.35, 24.538], [8.767, 6.836, 20.28], [7.603, 1.134, 15.036], [0.763, -0.339, 20.836], [7.284, 1.402, 22.724], [3.506, 4.9, 24.113], [3.507, 8.4, 24.111], [6.171, 3.153, 23.013], [0.53, 1.496, 18.88], [9.752, 4.903, 20.311], [4.637, 8.329, 20.458], [2.034, 8.401, 22.723], [0.746, 4.956, 19.004], [5.491, -0.315, 20.812], [5.994, 3.151, 20.8], [0.068, 2.006, 15.473], [10.141, 7.385, 16.084], [3.265, 4.936, 18.814], [8.451, 2.023, 17.697], [4.425, 5.48, 16.05], [4.692, 1.523, 20.348], [0.92, -0.349, 23.012], [8.757, 1.402, 24.113], [10.052, 3.156, 24.482], [10.006, 1.408, 22.528], [1.964, 7.727, 14.749], [7.612, 6.651, 24.537], [0.921, 6.651, 23.01], [8.757, 8.401, 24.112], [2.361, 6.65, 24.536], [10.005, 8.41, 22.526], [10.005, 4.91, 22.526], [4.869, 7.822, 16.786], [3.419, 6.588, 20.707], [8.792, -0.4, 20.096], [2.021, 6.66, 19.285], [2.034, 4.9, 22.723], [1.678, -0.273, 18.881], [6.171, 6.651, 23.012], [3.048, 1.115, 19.267], [6.17, -0.349, 23.011], [5.76, 4.793, 18.755], [7.284, 4.9, 22.726], [10.052, 6.656, 24.482], [5.956, 6.597, 20.872], [3.506, 1.4, 24.114], [4.756, 1.407, 22.529], [4.801, 3.155, 24.484], [4.802, -0.347, 24.484], [4.755, 4.91, 22.528], [4.167, 2.491, 15.71], [6.407, 7.66, 12.466], [8.419, 4.832, 18.725], [5.516, 1.932, 18.503], [2.043, 2.988, 15.078], [5.66, 1.167, 16.393], [3.416, 6.025, 14.187], [0.557, 8.257, 18.732], [1.293, 8.15, 16.385], [1.445, 5.006, 14.7], [7.133, 6.595, 18.872], [4.94, 9.723, 16.614], [1.507, -0.547, 16.866], [6.71, 6.912, 16.726], [6.816, 5.251, 15.394], [8.619, 2.954, 20.347], [10.236, 6.33, 14.211], [8.886, 2.442, 15.933], [6.456, 3.471, 16.675], [2.924, 8.81, 19.617], [8.845, 4.199, 15.46], [6.09, 9.937, 13.721]]}, "notes_on_the_results": {"known_limit": "Where our DFT code holds a lanthanide's 4f shell in the core, it uses pslibrary's PAW files with an added f projector. That projector was set by agreement with VASP, so a repeat in VASP isn't wholly independent. "}, "run_times": ["melt and quench of 2 cells with the learned potential PET-MAD, 64 runs (166 atoms): 2,017 to 4,886 s each on 4 vCPUs (AMD EPYC, Intel Xeon).", "r²SCAN relaxation in our DFT code, 128 runs (166 atoms): 128 to 1,450 s each on 16 vCPUs (AMD EPYC, Intel Xeon).", "HSE06 single point in our DFT code, 4 runs (166 atoms): 413 to 630 s each on 16 vCPUs (AMD EPYC)."]}